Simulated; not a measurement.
{"formula": "Pt5InSi", "space_group": "P4/mmm", "property": "electric field gradients and quadrupole couplings", "method": {"name": "r²SCAN", "program": "dft", "known_error": "In our tests on 74 crystals, 83 quadrupole couplings of various elements lay typically 10% from the measured ones, and within 25% four times in five, though small ones can be far off."}, "notes": ["The gradients are for atoms at rest. Vzz is the tensor's principal value of largest size. A coupling is the size of eQVzz/h, for the isotope's tabulated quadrupole moment Q (Stone, IAEA, INDC(NDS)-0833, 2021). A site's number counts its element's sites in the structure's order.", "Spin–orbit coupling is left out, which can move the gradients at and beside Pt and In. In our tests it moved some heavy elements' by next to nothing, and Bi's in Bi₂Se₃ by over half."], "caution": "Some of these results are doubtful; see the notes after them.", "values": {"sites": {"Pt1": {"Vzz_1e21_V_per_m2": null}, "Pt2": {"Vzz_1e21_V_per_m2": null}, "In": {"Vzz_1e21_V_per_m2": 1.33, "asymmetry": 0.0, "Vzz_axis": "along c", "isotope": "115In", "quadrupole_coupling_size_MHz": 24.8, "highest_NQR_line_MHz": 4.14}, "Si": {"Vzz_1e21_V_per_m2": 0.49, "asymmetry": 0.0}}}, "structure": {"cell": {"a": 3.96, "c": 7.093}, "sites": [["Pt", "1a", 0, 0, 0], ["Pt", "4i", 0, 0.5, 0.2968], ["In", "1c", 0.5, 0.5, 0], ["Si", "1b", 0, 0, 0.5]], "relaxed_in": "r²SCAN", "starting_structure": "a calculated one from the Materials Project"}, "ground_state": {"method": "r²SCAN", "program": "dft", "energy_above_hull_meV_per_atom": 0, "magnetic_order": "none"}, "notes_on_the_results": {"notes": ["In 10²¹ V/m², Vzz comes out as −10.8 (asymmetry 0.00) at Pt1 and −6.43 (asymmetry 0.40) at Pt2. That isn't given as a value, since it's what is left of large parts that cancel, on which our codes have disagreed.", "By Löwdin's projections, In's p orbital along the axis of Vzz holds 0.78 electrons, and the two across it 0.73 each on average. These counts move charge from anions to cations, so they compare only between sites with like neighbours, and to about 0.03 electron. So small an imbalance says little about the gradient.", "At Si, a coarser mesh of k-points may change the gradient by up to a quarter, or by 0.04 × 10²¹ V/m² where it is small."]}, "run_times": {"this_property": ["r²SCAN single point with electric field gradients (7 atoms, 3,584 k-points): 16 s on 16 vCPUs (Intel Xeon).", "r²SCAN single point with electric field gradients (7 atoms, 1,690 k-points): 24 s on 4 vCPUs (Intel Xeon).", "r²SCAN single point (7 atoms, 810 k-points): 18 s on 4 vCPUs (Intel Xeon).", "Together these used 7.1 vCPU-minutes."]}}